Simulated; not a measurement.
{"subject": "BP with Ge on 1.56% of the P sites (6.7×10²⁰ cm⁻³)", "series": ["Dopants on 1.56% of the P sites of BP (6.7×10²⁰ cm⁻³)", "Ge on P in BP"], "host": {"name": "BP", "space_group": "F-43m", "conventional_vectors_ang": {"a": [4.536, 0.0, 0.0], "b": [0.0, 4.536, 0.0], "c": [0.0, 0.0, 4.536]}, "about": "Its lattice was relaxed beforehand in our DFT code, with r²SCAN.", "conduction_edge_at": "0.82 of the way from Γ to X", "valence_edge_at": "Γ"}, "cell": {"about": "One neutral dopant in a periodic cell with the undoped lattice, so the dopants form an ordered array, all of them substitutional, with no pairs, clusters or compensating defects. It doesn't show whether so much can be dissolved, or how much of it would be active in a real sample. In particular, one neutral dopant can't form a negative DX centre by taking another's electron.", "formula": "B64P63Ge", "nearest_dopants_apart_ang": 12.8, "vectors_ang": [[0.0, 9.072, 9.072], [9.072, 0.0, 9.072], [9.072, 9.072, 0.0]]}, "structure": {"method": "r²SCAN in VASP 6.6.1 (our patched build), on a k-mesh of 3×3×3, through Γ, with our own optimiser. PBEsol first relaxed 6 starts with no symmetry in a cell of 64 atoms: the dopant on its site, with its neighbours moved out or in, with a bond broken in either of two ways, and shaken. r²SCAN then relaxed the lowest few there, each with the symmetry that it nearly had, and the best once more with no symmetry and a bond stretched. The lowest, and up to three others that might be lower at this concentration, were then relaxed in this cell. A form with less symmetry is taken only if it's lower by about 0.03 eV. In r²SCAN, a dopant whose valence differs from the replaced atom's began with a moment, and unless one is given lost it, or was lower without it. A hybrid's own relaxation, which wasn't run, might trap a carrier that this leaves free.", "site": "P site, beside 4 B", "point_group": "-43m", "keeps_the_site's_symmetry": true, "dopant's_move_ang": 0.0, "bonds_ang": ["B 2.049", "B 2.049", "B 2.049", "B 2.049"], "the_replaced_atom's_bonds_ang": ["B 1.964", "B 1.964", "B 1.964", "B 1.964"], "atoms_near_the_dopant_ang": ["Ge 0.000 0.000 0.000", "B 1.183 1.183 -1.183", "B -1.183 -1.183 -1.183", "B 1.183 -1.183 1.183", "B -1.183 1.183 1.183", "P 2.272 2.273 -0.011", "P -2.273 -2.273 -0.011", "P 2.273 -0.011 2.273", "P 0.011 -2.273 2.273", "P -2.273 -0.011 -2.273", "P 0.011 2.273 -2.273", "P -0.011 2.273 2.273", "P -2.273 0.011 2.273", "P -2.273 2.273 0.011", "P -0.011 -2.273 -2.273", "P 2.273 0.011 -2.273", "P 2.272 -2.273 0.011", "B 1.132 -1.132 -3.399", "B 3.399 -1.132 -1.132", "B 1.132 -3.399 -1.132", "B 3.399 1.132 1.132", "B -1.132 -3.399 1.132", "B -1.132 1.132 -3.399", "B 1.132 3.399 1.132", "B -3.399 -1.132 1.132", "B -1.132 -1.132 3.399", "B 1.132 1.132 3.399", "B -1.132 3.399 -1.132", "B -3.399 1.132 -1.132"]}, "lattice_strain": {"method": "r²SCAN in VASP 6.6.1 (our patched build): the doped cell's stress, less the undoped cell's and corrected for the plane waves' cutoff and the forces left on its atoms, over the host's stiffness. This is the strain that would free the cell, to first order, averaged over the dopant's orientations. It includes the free carriers' own effect. The bands below are at the undoped lattice, and the gap's further change is the undoped host's under this strain, in r²SCAN.", "known_error": "Against measured lattices, for 17 dopants in Si, Ge, diamond, GaAs, GaSb and two oxides, the median error in the strain over the dopants' density was 0.25 Å³, or 9%, with every sign right, which passed our check. In those oxides, Nb's in SrTiO₃ was 1% too large, and Sn's in In₂O₃ 37% too small. It has no layered host.", "mean_linear_strain_percent": 0.078, "linear_strain_over_the_dopants'_density_ang3": 1.17, "gap's_further_change_eV": 0.003}, "bands": {"method": "Each method is a self-consistent run in VASP 6.6.1 (our patched build) on the structure above, with a Gaussian smearing of 0.08 eV and no spin–orbit coupling. Our own script unfolds its orbitals by projecting them on the host's Bloch states. A doped cell's band edge is where most of the weight of the host's edge state has gone, so the dopant's own states may lie in the gap beyond it. Where the dopant splits degenerate states, an edge or valley is the mean of those that fold onto one k-point of the cell. Changes are from the same cell with no dopant, and an edge's own shift is against the mean potential at the cores of the host's atoms beyond the dopant's neighbours. A share on an atom is that of the weight within all the atoms' spheres. Carriers count as free where over half of their orbital (or 35%, if that gives a whole number of them) lies on the host's few states nearest the edge, or nearly all on its nearest dozen, and the edge itself holds some. Two filled orbitals that share one such state evenly count as one. The plane waves reach 430 eV, with the PAW files B_GW, Ge_d_GW and P_GW. The undoped host's Fermi surface for that many carriers comes from fine k-meshes of its primitive cell, in the same method, at 0 K, and gives the rigid bands' values. The unfolded band's shift and slope at 4 pairs of k-points then give the values with the dopant, and those with the same carriers in a uniform background in its place. Those points lie away from the array's Bragg planes, on HSE06's surface for the nearest of 0.5, 1, 2 or 3 carriers in the cell. An ordered array also slows an orbital just by mixing in the host's states that it folds nearby, as a random alloy wouldn't. So the slope is divided by that which the same mixture of up to 14 of the nearest would have in the rigid bands. The Fermi level and the edges keep the array's repulsion between those states, except among nearly level ones, whose mean is taken. The optical mass is ne²/ε₀ωp², with ωp unscreened, so a measured plasma edge lies lower by about √ε∞. It has no enhancement by phonons. None of these functionals has the carriers' dynamical screening, which narrows a real doped crystal's gap, and only the hybrid has part of their exchange. The array folds host states near the valence edge onto each other, and the dopant's self-consistent potential mixes them. The scattering potential is the root-mean-square matrix element between those that first become nearly level, about 0.33 eV from the edge and 0.60 Å⁻¹ apart, times the cell's volume. Where a second band is nearly level at the same wavevector, the mean includes the element with it too, which may be zero by symmetry. In the Born approximation the rate of scattering between them goes as its square. It isn't a mobility, and says nothing of scattering between other states. It's left out where the dopant mixes them strongly with further levels.", "known_error": "The masses missed our check against measured plasma energies: for 10 pairs of host and dopant, HSE06's median error was 32%, and the meta-GGAs' 19 to 34%. In HSE06, Mo in In₂O₃ got no mass, and counts as a miss. P in Ge was within 1%, Sn in In₂O₃ about 10% too light, C in GaAs 45% too heavy, and Nb in SrTiO₃ 65% too light. Two labs' masses for Al in ZnO themselves differ by a factor of 1.8. The rise of the absorption edge, or of the Fermi level over the valence edge, missed our check: for 10 donors in oxides and GaN, HSE06's was always above the measured one, by a median of 0.24 eV, or 82%, and the meta-GGAs' by 0.23 to 0.29 eV. It had the right order in 39 of the 41 pairs of one lab's samples that differ by over 0.05 eV. The gap's narrowing by carriers missed our check: for Si in β-Ga₂O₃ and Zn in GaAs, HSE06 gave only about 12% of that inferred from measurements, and the meta-GGAs about 5%. In our tests on F in ZnO and Al in Si, a cutoff of 620 eV with finer grids moved the meta-GGAs' change of gap, Fermi level and mass by at most 1%. For Al in 54 atoms of Si, a finer k-mesh moved HSE06's by 3%, 1% and under 1%. The array's shape matters. For 147 dopants in two shapes of cell, scaled to one concentration, r²SCAN's change of gap differed by a median of 0.012 eV (28% of it), and for one in ten by over 0.04 eV, or more than its own size. Between two shapes of cell, for 120 donors and acceptors in r²SCAN, the dopant's effect on the Fermi level differed by a median of 0.006 eV (2% of its depth), and for one in ten by over 0.04 eV (9%). Its effect on the mass differed by under 4% of the mass for nine in ten.", "HSE06, a screened hybrid": {"k_mesh": "2×2×2, through Γ", "spin": "It was run without spin.", "outcome": "Each dopant gives 1 free hole to the host's valence band, or 6.7×10²⁰ cm⁻³.", "undoped_gap_eV": 1.964, "gap_change_eV": -0.129, "conduction_edge": {"shift_eV": 0.038, "weight_kept_percent": 99, "on_the_dopant_percent": 0.5}, "valence_edge": {"shift_eV": 0.167, "weight_kept_percent": 89, "on_the_dopant_percent": 4.8, "split_between": [{"shift_eV": -0.657, "weight_percent": 10}, {"shift_eV": 0.167, "weight_percent": 89}]}, "free_holes": {"with_the_dopant": {"fermi_level_below_the_valence_edge_eV": 0.218, "fermi_level_below_the_conduction_edge_eV": 2.054, "optical_mass_in_electron_masses": 0.415, "unscreened_plasma_energy_eV": 1.49}, "undoped_in_a_uniform_background": {"gap_change_eV": -0.015, "fermi_level_below_the_valence_edge_eV": 0.234, "optical_mass_in_electron_masses": 0.388, "unscreened_plasma_energy_eV": 1.54}, "undoped_with_rigid_bands": {"fermi_level_below_the_valence_edge_eV": 0.228, "optical_mass_in_electron_masses": 0.392, "unscreened_plasma_energy_eV": 1.54, "states_at_the_fermi_level_per_eV_cm3": 4.5e+21}}, "band_at_the_fermi_surface": {"slope_over_the_undoped_band's": 0.94, "at_each_pair_of_k_points": [0.95, 0.93, 0.94, 0.95], "with_only_the_seven_nearest_put_down_to_the_array": 0.95, "with_the_array's_own_slowing": 0.86, "weight_kept_percent": 82, "on_the_dopant_percent": 5.9, "mostly_in_its_shell": "p", "on_the_replaced_atom_when_undoped_percent": 0.9}, "scattering_potential_for_holes_eV_ang3": 37.0}, "r²SCAN, a meta-GGA": {"k_mesh": "6×6×6, through Γ", "spin": "It was run without spin.", "outcome": "Each dopant gives 1 free hole to the host's valence band, or 6.7×10²⁰ cm⁻³.", "undoped_gap_eV": 1.412, "gap_change_eV": -0.094, "conduction_edge": {"shift_eV": 0.038, "weight_kept_percent": 99, "on_the_dopant_percent": 0.5}, "valence_edge": {"shift_eV": 0.132, "weight_kept_percent": 90, "on_the_dopant_percent": 4.5, "split_between": [{"shift_eV": -0.668, "weight_percent": 9}, {"shift_eV": 0.132, "weight_percent": 90}]}, "free_holes": {"with_the_dopant": {"fermi_level_below_the_valence_edge_eV": 0.215, "fermi_level_below_the_conduction_edge_eV": 1.533, "optical_mass_in_electron_masses": 0.412, "unscreened_plasma_energy_eV": 1.5}, "undoped_in_a_uniform_background": {"gap_change_eV": 0.01, "fermi_level_below_the_valence_edge_eV": 0.229, "optical_mass_in_electron_masses": 0.389, "unscreened_plasma_energy_eV": 1.54}, "undoped_with_rigid_bands": {"fermi_level_below_the_valence_edge_eV": 0.229, "optical_mass_in_electron_masses": 0.388, "unscreened_plasma_energy_eV": 1.54, "states_at_the_fermi_level_per_eV_cm3": 4.5e+21}, "rigid_bands'_change_with_spin_orbit_coupling": {"fermi_level's_depth_eV": 0.013, "optical_mass_percent": 2}}, "band_at_the_fermi_surface": {"slope_over_the_undoped_band's": 0.94, "at_each_pair_of_k_points": [0.94, 0.93, 0.94, 0.95], "with_only_the_seven_nearest_put_down_to_the_array": 0.95, "with_the_array's_own_slowing": 0.87, "weight_kept_percent": 84, "on_the_dopant_percent": 5.5, "mostly_in_its_shell": "p", "on_the_replaced_atom_when_undoped_percent": 0.9}, "scattering_potential_for_holes_eV_ang3": 35.0}, "TASK, a meta-GGA made for band gaps": {"k_mesh": "6×6×6, through Γ", "spin": "It was run without spin.", "outcome": "Each dopant gives 1 free hole to the host's valence band, or 6.7×10²⁰ cm⁻³.", "undoped_gap_eV": 1.481, "gap_change_eV": -0.093, "conduction_edge": {"shift_eV": 0.04, "weight_kept_percent": 99, "on_the_dopant_percent": 0.4}, "valence_edge": {"shift_eV": 0.133, "weight_kept_percent": 92, "on_the_dopant_percent": 4.1, "split_between": [{"shift_eV": -0.789, "weight_percent": 7}, {"shift_eV": 0.133, "weight_percent": 92}]}, "free_holes": {"with_the_dopant": {"fermi_level_below_the_valence_edge_eV": 0.246, "fermi_level_below_the_conduction_edge_eV": 1.634, "optical_mass_in_electron_masses": 0.365, "unscreened_plasma_energy_eV": 1.59}, "undoped_in_a_uniform_background": {"gap_change_eV": 0.01, "fermi_level_below_the_valence_edge_eV": 0.26, "optical_mass_in_electron_masses": 0.348, "unscreened_plasma_energy_eV": 1.63}, "undoped_with_rigid_bands": {"fermi_level_below_the_valence_edge_eV": 0.26, "optical_mass_in_electron_masses": 0.348, "unscreened_plasma_energy_eV": 1.63, "states_at_the_fermi_level_per_eV_cm3": 4e+21}}, "band_at_the_fermi_surface": {"slope_over_the_undoped_band's": 0.95, "at_each_pair_of_k_points": [0.95, 0.94, 0.95, 0.96], "with_only_the_seven_nearest_put_down_to_the_array": 0.96, "with_the_array's_own_slowing": 0.89, "weight_kept_percent": 87, "on_the_dopant_percent": 5.0, "mostly_in_its_shell": "p", "on_the_replaced_atom_when_undoped_percent": 0.9}, "scattering_potential_for_holes_eV_ang3": 35.0}, "LAK, a meta-GGA made for gaps and bonding": {"k_mesh": "6×6×6, through Γ", "spin": "It was run without spin.", "outcome": "Each dopant gives 1 free hole to the host's valence band, or 6.7×10²⁰ cm⁻³.", "undoped_gap_eV": 1.77, "gap_change_eV": -0.105, "conduction_edge": {"shift_eV": 0.039, "weight_kept_percent": 99, "on_the_dopant_percent": 0.4}, "valence_edge": {"shift_eV": 0.144, "weight_kept_percent": 89, "on_the_dopant_percent": 5.0, "split_between": [{"shift_eV": -0.647, "weight_percent": 10}, {"shift_eV": 0.144, "weight_percent": 89}]}, "free_holes": {"with_the_dopant": {"fermi_level_below_the_valence_edge_eV": 0.213, "fermi_level_below_the_conduction_edge_eV": 1.878, "optical_mass_in_electron_masses": 0.422, "unscreened_plasma_energy_eV": 1.48}, "undoped_in_a_uniform_background": {"gap_change_eV": 0.01, "fermi_level_below_the_valence_edge_eV": 0.231, "optical_mass_in_electron_masses": 0.393, "unscreened_plasma_energy_eV": 1.53}, "undoped_with_rigid_bands": {"fermi_level_below_the_valence_edge_eV": 0.231, "optical_mass_in_electron_masses": 0.392, "unscreened_plasma_energy_eV": 1.53, "states_at_the_fermi_level_per_eV_cm3": 4.5e+21}}, "band_at_the_fermi_surface": {"slope_over_the_undoped_band's": 0.93, "at_each_pair_of_k_points": [0.92, 0.92, 0.93, 0.94], "with_only_the_seven_nearest_put_down_to_the_array": 0.93, "with_the_array's_own_slowing": 0.85, "weight_kept_percent": 81, "on_the_dopant_percent": 6.2, "mostly_in_its_shell": "p", "on_the_replaced_atom_when_undoped_percent": 0.9}, "scattering_potential_for_holes_eV_ang3": 36.0}, "agreement": "The methods agree on the number of free carriers. At the undoped lattice the gap narrows in HSE06, r²SCAN, TASK and LAK. Against the rigid bands', the optical mass changes by no more than 8% in HSE06, r²SCAN, TASK and LAK."}, "run_times": ["PBEsol relaxation of a doped cell in VASP, 6 runs (64 atoms): 112 to 246 s each on 8 vCPUs (AMD EPYC, Intel Xeon).", "r²SCAN relaxation of a doped cell in VASP (64 atoms): 363 s on 16 vCPUs (Intel Xeon).", "r²SCAN relaxation of a doped cell in VASP, 2 runs (64 to 128 atoms): 516 to 616 s each on 32 vCPUs (AMD EPYC, Intel Xeon).", "r²SCAN bands of the doped cell in VASP (128 atoms): 1,737 s on 32 vCPUs (AMD EPYC).", "r²SCAN stress of the doped cell in VASP (128 atoms): 2,453 s on 32 vCPUs (AMD EPYC).", "r²SCAN stress of the undoped cell in VASP (128 atoms): 1,756 s on 32 vCPUs (Intel Xeon).", "r²SCAN bands of the undoped cell in VASP (128 atoms): 1,998 s on 32 vCPUs (AMD EPYC).", "r²SCAN bands of the undoped cell with carriers in a uniform background in VASP (128 atoms): 2,302 s on 32 vCPUs (AMD EPYC).", "TASK bands of the doped cell in VASP (128 atoms): 1,629 s on 32 vCPUs (Intel Xeon).", "TASK bands of the undoped cell in VASP (128 atoms): 1,751 s on 32 vCPUs (AMD EPYC).", "TASK bands of the undoped cell with carriers in a uniform background in VASP (128 atoms): 1,065 s on 32 vCPUs (AMD EPYC).", "LAK bands of the doped cell in VASP (128 atoms): 1,324 s on 32 vCPUs (Intel Xeon).", "LAK bands of the undoped cell in VASP (128 atoms): 4,374 s on 32 vCPUs (AMD EPYC).", "LAK bands of the undoped cell with carriers in a uniform background in VASP (128 atoms): 1,786 s on 32 vCPUs (AMD EPYC).", "HSE06 bands of the doped cell in VASP (128 atoms): 10,380 s on 32 vCPUs (Intel Xeon).", "HSE06 bands of the undoped cell in VASP (128 atoms): 12,039 s on 32 vCPUs (AMD EPYC).", "HSE06 bands of the undoped cell with carriers in a uniform background in VASP (128 atoms): 13,891 s on 32 vCPUs (AMD EPYC)."]}